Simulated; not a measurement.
{"formula": "Ca2Ir2Ge2B", "space_group": "C2/m", "property": "optical response and colour of a metal", "method": {"name": "r²SCAN", "program": "dft", "known_error": "In our tests on 21 metals, its reflectance near 633 nm missed the measured one by 4 percentage points in the median, but by 19 to 28 in copper, TiN and AuAl₂, and in an earlier test by 38 in VN."}, "notes": ["The spectrum is that of independent particles, without local fields or spin–orbit coupling. The free electrons' damping isn't calculated, but taken as 0.1 eV. The transitions between bands are smeared by 0.1 eV, and their lifetimes, which would smooth peaks and dips, are left out.", "A reflectance is a flat surface's at normal incidence, and the colour is that of its mirror reflection in daylight. They and ε are means over polarisations. The film is free-standing and has that mean ε, and the sunlight is AM1.5G. The sphere is far smaller than the wavelength, and a value for a range is a mean over photon energy. The dip is the lowest clear local minimum from 390 to 750 nm, and its place is only rough.", "The lowest plasmon is taken as the first energy at which ε₁ rises through zero with an ε₂ under 2, or under 5 if that zero is sharp. The strongest peak of energy loss can lie far higher. Over 8 eV ε₁ often grazes zero, so the plasmon can be many eV wide, and another zero could have counted. Its energy hasn't been tested against measurement."], "values": {"unscreened_plasma_energy_of_free_electrons_eV": 3.2, "least_unscreened_plasma_energy_over_polarisations_eV": 1.8, "polarisation_of_plasmon_and_onset": "in the direction in which the crystal conducts best", "lowest_plasmon_eV": 16.28, "interband_onset_eV": null, "reflectance_percent": {"450 nm": 41, "550 nm": 40, "633 nm": 38, "650 nm": 38}, "permittivity_at_633_nm": {"ε1": 5.4, "ε2": 11}, "dip_in_reflectance": {"wavelength_nm": 510, "reflectance_percent": 36}, "interband_ε2": {"0.5 eV": 18, "0.75 eV": 26, "1 eV": 21, "1.25 eV": 14, "1.5 eV": 18, "2 eV": 11, "3 eV": 13, "5 eV": 7.9}, "colour_CIELAB": {"L*": 69, "a*": 2, "b*": -2, "C*": 3}, "sunlight_absorbed_by_an_opaque_piece_percent": 54, "daylight_through_a_10_nm_film_percent": 37, "width_of_hyperbolic_range_eV": 0.05, "absorption_of_a_small_sphere_in_water_um2_per_um3": {"400 to 700 nm": 14, "700 to 1350 nm": 7.5}, "mean_interband_ε2_from_800_to_2500_nm": 20}, "structure": {"cell": {"a": 11.108, "b": 4.248, "c": 7.145, "beta": 129.44}, "sites": [["Ca", "4i", 0.4344, 0, 0.1684], ["Ir", "4i", 0.2044, 0, 0.3116], ["Ge", "4i", 0.1561, 0, 0.6044], ["B", "2a", 0, 0, 0]], "relaxed_in": "r²SCAN", "starting_structure": "a guess, made by putting other elements into another crystal's structure, and relaxing or resizing it with learned potentials"}, "ground_state": {"method": "r²SCAN", "program": "dft", "energy_above_hull_meV_per_atom": 0, "magnetic_order": "none"}, "notes_on_the_results": {"notes": ["The free electrons' plasma energy is 3.20 eV (3.8 along b, 3.6 nearly perpendicular to the bc plane and 1.8 at 6° from c). The plasmon is given for light polarised in the direction in which the crystal conducts best. That polarisation's ε₁ first rises through zero at 0.60 eV, but with an ε₂ of 24 that is too damped to count as a plasmon. The lowest zero that is sharp, or has little loss, is the plasmon at 16.28 eV.", "Up to 8 eV, the mean ε₂ of the transitions between bands has local peaks of 28 at 0.8 eV and 13 at 2.9 eV. For light polarised in the direction in which the crystal conducts best, the ε₂ of the transitions between bands is already over 1 at 0.3 eV, the lowest energy that is looked at, so no onset is given. A clear window, in which it stays under 1 just above the plasmon, is looked for only where the plasmon lies under 5 eV.", "At 633 nm, depending on the polarisation, the reflectance runs from 35 to 41%, a contrast of 6 points.", "The absorption of a small sphere of it in water has no strong, clear peak between 0.5 and 5 eV, but rises to 52 μm² per μm³ by 5 eV. The sphere's plasmon needs ε₁ near −3.5 and a small ε₂.", "From 0.44 eV to 0.49 eV the crystal is hyperbolic: ε₁ is negative for one polarisation and positive for another, and in both larger in size than ε₂. The loss matters least at 0.46 eV, where ε is −33 + 25i along b and 11 + 8.4i at 7° from c. Its lower end is set by the positive ε₁, and just beyond it ε is 8.7 + 9.0i at 7° from c. Its upper end is set by the negative ε₁, and just beyond it ε is −22 + 22i along b."]}, "run_times": {"this_property": ["r²SCAN single point with independent-particle optics (7 atoms, 450 k-points, 102 bands, k·p interpolation between the k-points): 1.8 min on 4 vCPUs (AMD EPYC)."]}}